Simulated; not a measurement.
{"series": "Loss of OMe2 from MH2(OMe2) as a neutral molecule, in the gas", "what_changes": "the central atom, M", "about": "These values are gathered from the members' own records, and the series may have further members that aren't given here. A pair of members is compared in the methods that have both. The methods disagree on it if two put it in opposite orders, each by more than any stated margin, and it's otherwise too close to tell if one is within that margin. Signs are counted likewise. A percentage is null where the mean size is within the margin. Agreement between methods doesn't show that they're right.", "quantities": [{"quantity": "the reaction's enthalpy at 298 K, in kJ/mol", "methods_and_checks": ["Single points, in Gaussian bases, on PBE0-D3(BJ) structures, with shared vibrational and spin–orbit terms. CCSD(T) is in a triple-zeta basis, with MP2's correction to quadruple zeta. A member may never have been made. The check that follows covers only the members that are marked as within it. On 25 measured binding enthalpies of neutral ligands (mostly CO on transition metals, and amines and ethers on group 13), ωB97M-V is off by a mean of 13 kJ/mol (12%), and misses the marks that were set beforehand."], "members": [{"member": "SiH2(OMe2)", "ωB97M-V": 85.0, "PBE0-D3(BJ)": 89.1, "r²SCAN-D4": 90.9, "ωB97M(2)": 86.0, "CCSD(T)": 82.0}, {"member": "GeH2(OMe2)", "ωB97M-V": 68.4, "PBE0-D3(BJ)": 69.4, "r²SCAN-D4": 76.3, "ωB97M(2)": 71.8, "CCSD(T)": 68.9}, {"member": "SnH2(OMe2)", "ωB97M-V": 64.6, "PBE0-D3(BJ)": 62.2, "r²SCAN-D4": 68.2, "ωB97M(2)": 66.5, "CCSD(T)": 64.2}], "agreement": {"margin": 4.0, "all methods": {"on_each_member's_sign": {"agree": 3, "disagree": 0}, "on_each_pair's_order": {"agree": 2, "disagree": 0, "too_close_to_tell": 1}}, "PBE0-D3(BJ) against ωB97M-V": {"on_each_member's_sign": {"agree": 3, "disagree": 0}, "on_each_pair's_order": {"agree": 2, "disagree": 0, "too_close_to_tell": 1}, "mean_difference": 0.9, "mean_absolute_difference_as_percent_of_the_mean_size": 3.4, "mean_absolute_difference_in_changes_between_members_as_percent_of_their_mean_size": 31.9}, "r²SCAN-D4 against ωB97M-V": {"on_each_member's_sign": {"agree": 3, "disagree": 0}, "on_each_pair's_order": {"agree": 2, "disagree": 0, "too_close_to_tell": 1}, "mean_difference": 5.8, "mean_absolute_difference_as_percent_of_the_mean_size": 8.0, "mean_absolute_difference_in_changes_between_members_as_percent_of_their_mean_size": 21.1}, "ωB97M(2) against ωB97M-V": {"on_each_member's_sign": {"agree": 3, "disagree": 0}, "on_each_pair's_order": {"agree": 2, "disagree": 0, "too_close_to_tell": 1}, "mean_difference": 2.1, "mean_absolute_difference_as_percent_of_the_mean_size": 2.9, "mean_absolute_difference_in_changes_between_members_as_percent_of_their_mean_size": 11.8}, "CCSD(T) against ωB97M-V": {"on_each_member's_sign": {"agree": 3, "disagree": 0}, "on_each_pair's_order": {"agree": 2, "disagree": 0, "too_close_to_tell": 1}, "mean_difference": -0.967, "mean_absolute_difference_as_percent_of_the_mean_size": 1.8, "mean_absolute_difference_in_changes_between_members_as_percent_of_their_mean_size": 17.2}}}, {"quantity": "the length of the bond that breaks, in Å", "methods_and_checks": ["Relaxed in PBE0-D3(BJ), in the DFT code. On 33 measured gas-phase bond lengths, PBE0-D3(BJ) is off by a mean of 0.009 Å (0.5%), and passes the marks that were set beforehand."], "members": [{"member": "SiH2(OMe2)", "PBE0-D3(BJ)": 1.991}, {"member": "GeH2(OMe2)", "PBE0-D3(BJ)": 2.166}, {"member": "SnH2(OMe2)", "PBE0-D3(BJ)": 2.372}]}]}